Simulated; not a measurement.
{"formula": "V2O5", "space_group": "P2_1/m", "property": "point defect", "of": {"defect": "S on O's site", "site": ["O", "2e", 0.6765, 0.25, 0.0038]}, "method": {"name": "r²SCAN+rVV10 supercell at one k-point, searched from several starting structures in PBEsol, relaxed in VASP, given its energies by single points in our DFT code, corrected for its size, and set against HSE06's band edges", "program": "VASP 6.6.1 for the supercells' structures, with our DFT code for their energies, our DFT code for the band edges and the permittivity, and pydefect 0.10.1 for the correction", "known_error": "This sort of defect wasn't checked systematically, but donors' levels deeper than 0.1 eV were 0.4 eV from measured ones on average, and anion vacancies' 0.6 eV; formation energies were 0.5 eV off for Schottky and Frenkel pairs, nearly all in halides, and a like calculation of neutral oxygen vacancies was 0.8 eV off. All those tests but the oxygen vacancies' had VASP's energies for the supercells, and not our DFT code's. The cells weren't relaxed again in our DFT code, which would usually change the energies only slightly. A capture's relaxation and emission peak are more sensitive to that."}, "notes": ["The remaining notes are on the crystal's structure and ground state.", "The measured crystal that matches it was made under high pressure, and may be only metastable at normal pressure.", "A real form can lie above another if it is made at high pressure or temperature. DFT can also misrank two forms, as r²SCAN puts rutile above anatase, and hcp Co above bcc.", "The gap in r²SCAN+rVV10 is typically 20 to 30% too narrow, by our tests."], "caution": "Some of these results are doubtful; see the notes after them.", "values": {"host_band_gap_eV": 2.89, "stable_charges": null, "transition_levels": [{"charges": "+4/+2", "above_valence_band_eV": 2.14, "below_conduction_band_eV": 0.75}, {"charges": "+2/0", "above_valence_band_eV": 2.26, "below_conduction_band_eV": 0.63}], "formation_energy_with_fermi_level_at_valence_band_top_eV": {"+4": null, "+3": -1.52, "+2": -0.04, "+1": 2.23, "0": 4.47}, "formation_energy_with_fermi_level_in_mid_gap_eV": null, "growth_for_these_energies": {"chemical_potentials_from_elements_at_0_K_eV": {"S": -2.51, "O": -1.04}, "in_equilibrium_with": ["solid V₃O₇ from the Materials Project", "solid VO(SO₄) from the Materials Project"]}}, "structure": {"cell": {"a": 6.261, "b": 3.537, "c": 7.043, "beta": 90.46}, "sites": [["V", "2e", 0.1953, 0.25, 0.4002], ["V", "2e", 0.742, 0.25, 0.2181], ["O", "2e", 0.0369, 0.25, 0.1983], ["O", "2e", 0.261, 0.25, 0.6958], ["O", "2e", 0.4397, 0.25, 0.3242], ["O", "2e", 0.6765, 0.25, 0.0038], ["O", "2e", 0.8542, 0.25, 0.5325]], "relaxed_in": "r²SCAN+rVV10", "starting_structure": "a measured one from the Crystallography Open Database"}, "ground_state": {"method": "r²SCAN+rVV10", "program": "our DFT code", "energy_above_hull_meV_per_atom": 16, "magnetic_order": "none"}, "notes_on_the_results": {"notes": ["Charges from +4 to −2 were calculated, in a supercell of 84 atoms whose images lie 10.0 Å apart. There, at one mean-value k-point, away from Γ, VASP relaxed 25 defect structures with PBEsol, and then, with r²SCAN+rVV10, the best at each charge that the defect held. A relaxation stops, often at its first step in the second functional, once it is predicted to gain under 4 meV more in the first or 8 meV in the second, and that gain is counted. One that runs out of steps may have up to 50 meV left. The size correction (after Kumagai and Oba) uses a static permittivity of 6 to 48 by axis. Of three sites it is on the one that is lowest at a charge of 0, by 0.89 and 2.06 eV in PBEsol. Its other charges were started only there, and on another site its levels may differ. Of the five sites that O has, only three were calculated.", "Aligned by the mean electrostatic potential, HSE06's valence-band top lies 0.61 eV below r²SCAN+rVV10's, and its conduction-band bottom 0.52 eV above r²SCAN+rVV10's, whose gap is 1.76 eV with the supercell's settings. Unless it is said below, a deep level stays put while those edges move, so its depth changes by that edge's shift.", "The formation energies and levels are from single points in our DFT code with r²SCAN+rVV10, at the same k-point, on the structures that VASP relaxed: the perfect cell's and the defect's at charges of +4, +3, +2, +1 and 0, and also as the trapped hole distorts it. The elements' energies are our DFT code's too, as the chemical potentials are. The structures, the spins, the orbitals that decide which states count and the relaxation that follows a capture are VASP's. So are r²SCAN's own gap and band edges above, and the energy by which the perfect crystal traps a carrier, which therefore compares only roughly with the energies here.", "The level (+4/+2) takes more than one electron at once (negative U), and there the charge +3 lies 0.65 eV higher. The level (+2/0) takes more than one electron at once, but there the charge +1 lies 0.02 eV higher, so near that a negative U isn't shown.", "At a charge of 0, it has 1 V at 1.97 Å, where O had 1 V at 1.56 Å. At a charge of +2, it has 1 O at 1.59 Å, where O had 1 V at 1.56 Å (of which 1 V is now 2.22 Å away), and lies 0.6 Å off the site, and one O atom has moved 0.7 Å towards the defect's site. At a charge of +4, it has 2 O at 1.52 to 1.58 Å, where O had 1 V at 1.56 Å (of which 1 V is now 2.45 Å away), and lies 0.7 Å off the site, and 2 O atoms have moved 0.9 to 1.0 Å towards the defect's site.", "By these energies the crystal can't form from O₂ at 1000 K and 1 bar (−1.10 eV for O), so the growth that needs the least of that gas is taken, whether or not it is the best.", "With the Fermi level near enough to the valence-band top its energy is below zero, so it would form until it had pushed the Fermi level back.", "No charge more positive than +4 was calculated, though it may reach one, so a level may be missing, and the formation energy too high. An electron that might trap itself beside it wasn't sought. Only the nearest neighbours are listed, so longer bonds may be left out. In such a compound of V, HSE06's gap may be too wide as well as too narrow, and the levels' depths err with it. The edges' error also passes into the formation energies of charged states, and of those with a shallow or localised carrier.", "With two or more holes, this defect may have a lower structure than the search found, since the atoms around it can then bond or move in more ways than were tried. So the values that this is likeliest to change aren't given, and the others are for the structures that were found.", "The remaining notes are on the crystal's structure and ground state.", "The crystal lies 16 meV per atom above another structure of this formula, one from our own calculations in space group P4/n."]}, "run_times": {"this_property": ["Our DFT code, r²SCAN single point, 2 runs (14 atoms): 8 s (60 k-points) and 17 s (252 k-points) on 4 vCPUs.", "Our DFT code, r²SCAN single point with band energies (14 atoms, 60 k-points, bands at 137 k-points): 7 s on 16 vCPUs (AMD EPYC).", "Our DFT code, r²SCAN single point with band energies, 4 runs (14 atoms): from 6 s (60 k-points, bands at 10 k-points) to 11 s (108 k-points, bands at 4 k-points) on 4 vCPUs, summing to 37 s.", "Our DFT code, HSE06 single point with band energies (14 atoms, 72 k-points, bands at 6 k-points): 93 s on 16 vCPUs (AMD EPYC).", "Our DFT code, r²SCAN DFPT Γ-point phonons, permittivity and Born charges with their ground state (14 atoms, 96 k-points, further k-points of its own for the field's response): 23 s on 16 vCPUs (AMD EPYC).", "pydefect, finite-size charge corrections, 35 runs: 2 to 5 s each on 4 vCPUs (AMD EPYC), summing to 1.7 min.", "Our DFT code, r²SCAN+rVV10 single point, 7 runs (84 atoms, 1 k-point): from 20 s to 49 s (spin-polarised, charged cell) on 4 vCPUs (Intel Xeon), summing to 3.6 min.", "Our DFT code, r²SCAN+rVV10 single point with band energies, 2 runs (14 atoms, 108 k-points): 12 s (bands at 16 k-points) and 14 s (bands at 4 k-points) on 4 vCPUs (Intel Xeon).", "Its runs, timed or not, include those on the perfect crystal, and any on an element, but not those behind its hull of competing phases."]}}